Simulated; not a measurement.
{"formula": "BaBiO(AsO4)", "space_group": "C2/m", "property": "orbital make-up of the electronic states", "method": {"name": "r²SCAN, with Löwdin's projections of the states", "program": "our DFT code", "known_error": "In our tests on 61 crystals, our DFT code and VASP agreed within 0.05 eV on a centre and 1 point on a share nine times in ten, but another choice of orbitals often changes a share by 10 to 60% of itself, and typically moves a centre by 0.1 eV, or by 0.3 for an early metal's d and 0.7 for a metal's p."}, "notes": ["Our DFT code projects the states on free atoms' orbitals, made orthogonal by Löwdin's method, and our own script averages over energy, so counts and shares are approximate.", "A shell's centre is the mean energy of the middle 80% of its filled states, over all its element's atoms, and its marks are the means around their 10% and 90% points. Its count includes its share of the bonds, so a formally empty shell has one too.", "What a shell has below the lowest energy that is counted, as in the 2s bands of N, O and F, is left out, so its count can be short.", "Energies are from the valence-band top, and states are counted down to −12 eV, or −17 for Ba 5p, Bi 6s and As 4s. A shell may have gaps between its marks, so its centre is a mean and needn't be a level. Weight in a distant band can pull a mark far out, and the centre too.", "The shares of the highest filled and the lowest empty state are means over any states that are degenerate with them. Those within 0.3 eV can differ, since a flatter band nearby can outweigh that state.", "The rest of the states lies in shells that aren't named, such as most elements' outer s, or in no orbital, as between the atoms. Most metals' empty p shells aren't projected on, so their neighbours' counts and shares take in part of that weight.", "The empty d shell of Ba is projected on for the shares, and not for the counts.", "The d shell of Ba is wide enough to take in part of the neighbours' states, so its weight in the filled states can be too high.", "These states are calculated without spin–orbit coupling, which would split Ba 5p and Bi 6p.", "The remaining notes are on the crystal's structure and ground state.", "With spin–orbit coupling a gap in r²SCAN is usually too narrow, so it needn't be nearer the real one than the gap without."], "structure": {"cell": {"a": 13.568, "b": 5.627, "c": 7.219, "beta": 112.6}, "sites": [["Ba", "4i", 0.176, 0, 0.147], ["Bi", "4i", 0.4878, 0, 0.7561], ["As", "4i", 0.1565, 0, 0.6517], ["O", "4g", 0, 0.2715, 0], ["O", "4i", 0.0814, 0, 0.4063], ["O", "4i", 0.2891, 0, 0.69], ["O", "8j", 0.1394, 0.2451, 0.7758]], "relaxed_in": "r²SCAN", "starting_structure": "a calculated one from the Open Quantum Materials Database"}, "values": {"filled_shells": {"Ba 5p": {"electrons_per_atom": 5.9, "centre_eV": -9.93, "lower_mark_eV": -10.1, "upper_mark_eV": -8.3}, "Bi 6s": {"electrons_per_atom": 1.7, "centre_eV": -7.92, "lower_mark_eV": -9.9, "upper_mark_eV": -1.2}, "Bi 6p": {"electrons_per_atom": 1.4, "centre_eV": -3.0, "lower_mark_eV": -5.8, "upper_mark_eV": -0.8}, "As 4s": {"electrons_per_atom": 0.5, "centre_eV": -7.9, "lower_mark_eV": -9.5, "upper_mark_eV": -7.0}, "As 4p": {"electrons_per_atom": 1.2, "centre_eV": -4.34, "lower_mark_eV": -5.2, "upper_mark_eV": -2.8}, "O 2p": {"electrons_per_atom": 5.1, "centre_eV": -1.98, "lower_mark_eV": -5.5, "upper_mark_eV": -0.5}}, "shares_within_0.3_eV_of_the_valence_band_top_percent": {"O 2p": 85, "Bi 6s": 6, "Bi 6p": 5, "Ba 5d": 1, "the rest": 2}, "shares_within_0.3_eV_of_the_conduction_band_bottom_percent": {"Bi 6p": 53, "O 2p": 15, "As 4s": 11, "Ba 5d": 2, "As 4p": 2, "Bi 6s": 1, "the rest": 17}, "shares_of_the_highest_filled_state_percent": {"O 2p": 75, "Bi 6s": 14, "Bi 6p": 8, "the rest": 2}, "shares_of_the_lowest_empty_state_percent": {"Bi 6p": 60, "As 4s": 11, "O 2p": 10, "As 4p": 2, "Bi 6s": 1, "the rest": 16}}, "ground_state": {"method": "r²SCAN", "program": "our DFT code", "energy_above_hull_meV_per_atom": 30, "magnetic_order": "none"}, "notes_on_the_results": {"notes": ["The highest energy at which Ba 5p holds most of the states is −9.71 eV, with no empty range between that and the next filled states.", "The remaining notes are on the crystal's structure and ground state.", "Another structure of this formula, one built by analogy with a form of CaBiAsO₅, in space group P-1, lies 29 meV per atom below the crystal.", "Without spin–orbit coupling, a wide gap in r²SCAN of an oxide of Bi is typically within about 10% of the measured edge of absorption."]}, "run_times": {"this_property": ["Our DFT code, r²SCAN single point with density of states, 2 runs (16 atoms, 100 k-points, 1,089-point k-mesh for the density of states): 39 to 42 s each on 16 vCPUs (AMD EPYC).", "Of these, the runs added for the analysis of the shells (methods run: r²SCAN) used 11 vCPU-minutes.", "Of these, the runs added for the analysis of the band edges (methods run: r²SCAN) used 10 vCPU-minutes.", "A calculation may also rest on runs that weren't added for it."]}}